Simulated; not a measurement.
{"formula": "SrFeCoP2", "space_group": "I-4m2", "property": "magnetic ground state among collinear orders", "method": {"name": "r²SCAN", "program": "dft", "known_error": "On metals of V to Ni other than oxides and halides in our tests, it told rightly whether a magnet has a net moment or is an antiferromagnet in 82 of 96, made strong magnets' net moments 14% too large on average, and gave moments to 13 of 22 that have no magnetic order. Its competing phases and elements may have used any of our builds. Put on one zero, their energies agreed within 0.13 meV per atom in nine of ten, but about one magnetic run in fifty ended in another state."}, "notes": ["r²SCAN puts the magnetic metals Cr, Fe and Co too low in energy beside many of their compounds, so one that has been made can seem unstable, most of all where that element is among its competing phases."], "values": {"magnetic_order": "none", "kind_of_order_is_decided_in_this_method": true, "net_moment_μB_per_formula_unit": 0.0}, "structure": {"cell": {"a": 3.724, "c": 11.764}, "sites": [["Sr", "2a", 0, 0, 0], ["Fe", "2c", 0, 0.5, 0.25], ["Co", "2d", 0, 0.5, 0.75], ["P", "4e", 0, 0, 0.3469]], "relaxed_in": "r²SCAN", "starting_structure": "a calculated one from the Open Quantum Materials Database"}, "ground_state": {"method": "r²SCAN", "program": "dft", "energy_above_hull_meV_per_atom": 15}, "notes_on_the_results": {"notes": ["This is the lowest state found from six collinear starts. With the two compared states relaxed and with the full k-points, the best magnetic state is antiferromagnetic, with moments of up to 1.9 μB, and lies 9.8 meV per Fe or Co atom higher."]}}